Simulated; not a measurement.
{"formula": "C24H20N6O2", "space_group": "P-1", "property": "band gap under pressure", "method": {"name": "r²SCAN+rVV10, from cells of slightly less and more volume with the shape and atoms relaxed, at 0 K", "program": "dft", "known_error": "In our tests of r²SCAN on nine mostly stiff crystals without moments, the gap's dE/d ln V was on average 1.0 eV from the measured one and its dE/dP 7 meV per GPa, though a soft crystal's error per GPa can be many times that."}, "notes": ["Its molecules, chains or layers are only weakly bound to one another, so the modulus, and any slope per GPa, is rough."], "caution": "Some of these results are doubtful; see the notes after them.", "structure": {"cell": {"a": 7.023, "b": 8.891, "c": 9.116, "alpha": 116.9, "beta": 90.93, "gamma": 109.73}, "sites": [["C", "2i", 0.0351, 0.0684, 0.3885], ["C", "2i", 0.1567, 0.968, 0.5641], ["C", "2i", 0.1556, 0.5376, 0.6998], ["C", "2i", 0.1908, 0.0382, 0.4531], ["C", "2i", 0.1784, 0.4641, 0.8014], ["C", "2i", 0.2466, 0.5787, 0.975], ["C", "2i", 0.2503, 0.3272, 0.0315], ["C", "2i", 0.2523, 0.824, 0.9254], ["C", "2i", 0.2826, 0.5104, 0.0887], ["C", "2i", 0.2824, 0.7632, 0.0359], ["C", "2i", 0.3526, 0.6246, 0.2623], ["C", "2i", 0.3596, 0.3884, 0.2948], ["H", "2i", 0.0609, 0.1192, 0.2995], ["H", "2i", 0.1074, 0.4504, 0.5646], ["H", "2i", 0.1452, 0.319, 0.742], ["H", "2i", 0.1929, 0.2259, 0.8995], ["H", "2i", 0.2545, 0.8483, 0.6645], ["H", "2i", 0.2786, 0.9672, 0.9727], ["H", "2i", 0.3414, 0.0705, 0.4199], ["H", "2i", 0.3377, 0.8619, 0.1679], ["H", "2i", 0.3797, 0.7688, 0.322], ["H", "2i", 0.3977, 0.3415, 0.3783], ["O", "2i", 0.3118, 0.939, 0.6236], ["N", "2i", 0.1921, 0.7146, 0.759], ["N", "2i", 0.2879, 0.2654, 0.1327], ["N", "2i", 0.3911, 0.565, 0.365]], "relaxed_in": "r²SCAN+rVV10", "starting_structure": "a measured one from the Crystallography Open Database"}, "values": {"gap_slope_with_pressure_meV_per_GPa": 34.9, "gap_slope_with_log_volume_eV": -0.52, "least_direct_gap_slope_with_log_volume_eV": -0.51, "hydrostatic_bulk_modulus_GPa": 14.9}, "ground_state": {"method": "r²SCAN+rVV10", "program": "dft", "energy_above_hull_meV_per_atom": 230, "band_gap_eV": 1.88, "magnetic_order": "none"}, "notes_on_the_results": {"notes": ["With 2% less and more volume (steps of 0.02 in ln V), and the shape and atoms relaxed, the pressure changes by +0.32 and −0.27 GPa, which is a bulk modulus of 14.9 GPa. Each 1% of volume changes a by 0.44%, b by 0.20% and c by 0.26%, and the angles too.", "The r²SCAN+rVV10 gap changes by +10 meV when squeezed and by −11 meV when stretched, so dE/d ln V is −0.52 eV and dE/dP is 34.9 meV per GPa.", "The least direct gap changes by +10 meV when squeezed and by −11 meV when stretched, so its dE/d ln V is −0.51 eV and its dE/dP is 34.3 meV per GPa.", "A slope of under 1 eV in the volume is within the method's error, so even its sign is unsure.", "The remaining notes are on the crystal's structure and ground state.", "Its volume ends 8% smaller than in the measured structure from which it began. The calculation leaves out thermal and zero-point expansion.", "In our tests on crystals of molecules, so narrow a gap in r²SCAN+rVV10 was typically 25 to 40% narrower than HSE06's, which may itself be too narrow."]}, "run_times": {"this_property": ["r²SCAN+rVV10 relaxation in a fixed cell, 11 runs (52 atoms, 96 k-points): from 36 s (1 step) to 2.9 min (10 steps) on 16 vCPUs (Intel Xeon), summing to 18 min.", "r²SCAN+rVV10 single point with band energies, 3 runs (52 atoms, 24 k-points): from 14 s to 34 s (both of those: bands at 54 k-points) on 16 vCPUs (Intel Xeon), summing to 78 s.", "Together these used 5.3 vCPU-hours."]}}